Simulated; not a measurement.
{"formula": "Ba2MgBiSb", "space_group": "Cmc2_1", "property": "Raman spectrum", "method": {"name": "harmonic modes at Γ, from force constants by displacements in r²SCAN+rVV10, and Born charges and Raman tensors by perturbation theory in r²SCAN, with Placzek's formula for a powder's areas at 532 nm and 300 K, off resonance", "program": "The DFT code, with our own scripts for the modes, their symmetries and their areas", "known_error": "In our tests on 40 insulators, half of 110 measured Raman lines were met within 1.4%, and nine in ten within 7%; the line of largest area was the one that is measured strongest in 8 of 10 crystals (whose spectra we took from memory), and no efficiency was set against a measured one."}, "notes": ["Strongest means of largest area. Widths aren't calculated, and a narrow line may stand taller.", "Only a few kinds of bond are examined in naming a mode's motion, so it may also stretch others.", "The vibrations are calculated without spin–orbit coupling, which can shift them with such heavy atoms.", "Stability away from Γ wasn't calculated.", "The remaining notes are on the crystal's structure and ground state.", "The ground state's two gaps alone don't show whether spin–orbit coupling has inverted the bands.", "Without spin–orbit coupling, the gap in r²SCAN+rVV10 of a compound of Pb, Bi or Po can be far wider than the real one, as it is in PbTe and Bi₂Te₃.", "With spin–orbit coupling a gap in r²SCAN+rVV10 is usually too narrow, unless the bands are inverted, so it needn't be nearer the real one than the gap without."], "caution": "Some of these results are doubtful; see the notes after them.", "structure": {"cell": {"a": 4.957, "b": 18.597, "c": 8.423}, "sites": [["Ba", "4a", 0, 0.033, 0], ["Ba", "4a", 0, 0.2022, 0.3171], ["Mg", "4a", 0, 0.4085, 0.145], ["Bi", "4a", 0, 0.1693, 0.7258], ["Sb", "4a", 0, 0.44, 0.7946]], "relaxed_in": "r²SCAN+rVV10", "starting_structure": "a calculated one from the Open Quantum Materials Database"}, "values": {"lines_allowed_by_symmetry": 27, "strongest_line_cm-1": 65, "strongest_line_percent_of_area": 23, "strongest_line_efficiency_1e-9_per_cm_per_sr": 1300, "total_efficiency_1e-9_per_cm_per_sr": 5900, "lines": [{"frequency_cm-1": 48, "symmetry": "A2", "area_percent_of_strongest": null, "kinetic_energy_and_motion": "Bi 53%, Ba 43%"}, {"frequency_cm-1": 48, "symmetry": "A1", "area_percent_of_strongest": null, "kinetic_energy_and_motion": "Bi 44%, Ba 36%, Sb 19%"}, {"frequency_cm-1": 48, "symmetry": "B2", "area_percent_of_strongest": null, "kinetic_energy_and_motion": "Bi 60%, Ba 35%"}, {"frequency_cm-1": 57, "symmetry": "A1", "area_percent_of_strongest": 64, "kinetic_energy_and_motion": "Ba 41%, Bi 35%, Sb 22%"}, {"frequency_cm-1": 59, "symmetry": "B1", "area_percent_of_strongest": 2, "kinetic_energy_and_motion": "Ba 71%, Sb 17%"}, {"frequency_cm-1": 65, "symmetry": "A1", "area_percent_of_strongest": 100, "kinetic_energy_and_motion": "Ba 89%"}, {"frequency_cm-1": 72, "symmetry": "A2", "area_percent_of_strongest": 12, "kinetic_energy_and_motion": "Ba 60%, Bi 31%"}, {"frequency_cm-1": 72, "symmetry": "B2", "area_percent_of_strongest": 24, "kinetic_energy_and_motion": "Bi 49%, Ba 46%"}, {"frequency_cm-1": 78, "symmetry": "B1", "area_percent_of_strongest": 11, "kinetic_energy_and_motion": "Bi 49%, Ba 44%"}, {"frequency_cm-1": 83, "symmetry": "A2", "area_percent_of_strongest": 3, "kinetic_energy_and_motion": "Ba 88%"}, {"frequency_cm-1": 87, "symmetry": "A1", "area_percent_of_strongest": 51, "kinetic_energy_and_motion": "Ba 50%, Bi 32%, Sb 17%"}, {"frequency_cm-1": 90, "symmetry": "B2", "area_percent_of_strongest": 3, "kinetic_energy_and_motion": "Ba 53%, Sb 35%"}, {"frequency_cm-1": 94, "symmetry": "B2", "area_percent_of_strongest": 6, "kinetic_energy_and_motion": "Ba 80%"}, {"frequency_cm-1": 97, "symmetry": "A1", "area_percent_of_strongest": 25, "kinetic_energy_and_motion": "Ba 44%, Bi 40%"}, {"frequency_cm-1": 99, "symmetry": "A2", "area_percent_of_strongest": 5, "kinetic_energy_and_motion": "Sb 91%"}, {"frequency_cm-1": 100, "symmetry": "A1", "area_percent_of_strongest": 20, "kinetic_energy_and_motion": "Sb 49%, Ba 43%"}, {"frequency_cm-1": 101, "symmetry": "B2", "area_percent_of_strongest": 2, "kinetic_energy_and_motion": "Sb 45%, Ba 31%"}, {"frequency_cm-1": 106, "symmetry": "A1", "area_percent_of_strongest": 44, "kinetic_energy_and_motion": "Ba 49%, Sb 45%"}, {"frequency_cm-1": 106, "symmetry": "B2", "area_percent_of_strongest": 13, "kinetic_energy_and_motion": "Ba 56%, Sb 30%"}, {"frequency_cm-1": 113, "symmetry": "B1", "area_percent_of_strongest": 5, "kinetic_energy_and_motion": "Sb 59%, Ba 41%"}, {"frequency_cm-1": 116, "symmetry": "B2", "area_percent_of_strongest": 7, "kinetic_energy_and_motion": "Sb 52%, Ba 41%"}, {"frequency_cm-1": 149, "symmetry": "A1", "area_percent_of_strongest": 16, "kinetic_energy_and_motion": "Mg 84%; stretches Mg–Sb"}, {"frequency_cm-1": 174, "symmetry": "B2", "area_percent_of_strongest": 10, "kinetic_energy_and_motion": "Mg 83%; stretches Mg–Sb"}, {"frequency_cm-1": 217, "symmetry": "B2", "area_percent_of_strongest": 2, "kinetic_energy_and_motion": "Mg 95%; stretches Mg–Sb and Mg–Bi"}, {"frequency_cm-1": 222, "symmetry": "A1", "area_percent_of_strongest": 10, "kinetic_energy_and_motion": "Mg 94%; stretches Mg–Sb and Mg–Bi"}, {"frequency_cm-1": 222, "symmetry": "B1", "area_percent_of_strongest": 3, "kinetic_energy_and_motion": "Mg 94%; stretches Mg–Bi"}, {"frequency_cm-1": 224, "symmetry": "A2", "area_percent_of_strongest": 3, "kinetic_energy_and_motion": "Mg 95%; stretches Mg–Bi"}], "optical_modes_by_where_symmetry_allows_them": {"Raman": "5A2", "Raman and infrared": "9A1 + 4B1 + 9B2"}, "mean_electronic_permittivity": 9.37}, "ground_state": {"method": "r²SCAN+rVV10", "program": "dft", "energy_above_hull_meV_per_atom": 5, "magnetic_order": "none"}, "notes_on_the_results": {"notes": ["Its lines under 50 cm⁻¹ aren't counted among the strongest, in the shares or in the efficiencies. They lie close to the laser's own line, and their areas go nearly as the inverse square of an unsure frequency. As calculated, and in percent of the strongest line above 50 cm⁻¹, those areas are 51 at 48, 8 at 48 and under 1 at 48 cm⁻¹.", "In the vibration at 65 cm⁻¹, with the largest move of an atom taken as 0.1 Å, the first-order changes of length include +0.02 Å for Mg–Bi (2.95 Å long), −0.03 to 0.00 Å for Mg–Sb (3.01 to 3.09 Å long, and changing most at 3.01), −0.10 to −0.02 Å for Ba–Bi (3.43 to 3.53 Å long, and changing most at 3.50) and 0.00 to +0.03 Å for Ba–Sb (3.48 to 3.63 Å long, and changing most at 3.63).", "For the three strongest lines above 50 cm⁻¹, the sites with at least 15% of the kinetic energy are: Ba2 (59%) and Ba1 (31%) in the A1 line at 65 cm⁻¹; Bi (35%), Ba1 (31%) and Sb (22%) in the A1 line at 57 cm⁻¹; Ba2 (50%), Bi (32%) and Sb (17%) in the A1 line at 87 cm⁻¹. An element's sites are numbered in the structure's order.", "With a least direct gap of only 1.14 eV in r²SCAN+rVV10, the Raman strengths are rough, and in our test a gap of 1.2 eV gave ZnO the wrong strongest line. They grow fast as a gap narrows, so any error in the gap shows in them, and a laser of 2.33 eV that is near the real gap, or above it, gives other strengths, by resonance.", "Polar modes are given at their transverse frequencies, with only the Raman area that is scattered within about 15 cm⁻¹ of those. Their longitudinal and oblique waves scatter at other frequencies, up to 236 cm⁻¹, and are left out of the lines, the total and the shares."]}, "run_times": {"this_property": ["r²SCAN+rVV10 finite-difference Γ-point phonons with their ground state (10 atoms, 60 k-points): 86 s on 16 vCPUs (AMD EPYC).", "r²SCAN DFPT permittivity and Born charges with their ground state (10 atoms, 60 k-points, 225-point k-mesh for the density and further k-points of its own for the field's response): 76 s on 16 vCPUs (AMD EPYC).", "r²SCAN DFPT Raman tensors and χ⁽²⁾ with their ground state (10 atoms, 75 k-points, 600-point k-mesh for the density and further k-points of its own for the field's response): 15 min on 16 vCPUs (Intel Xeon).", "Together these used 4.8 vCPU-hours."]}}